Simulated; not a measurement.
{"formula": "SrYAgTe3", "space_group": "P2_1/m", "property": "band gap under pressure", "method": {"name": "r²SCAN+rVV10, from cells of slightly less and more volume with the shape and atoms relaxed, at 0 K", "program": "dft", "known_error": "In our tests of r²SCAN on nine mostly stiff crystals without moments, the gap's dE/d ln V was on average 1.0 eV from the measured one and its dE/dP 7 meV per GPa, though a soft crystal's error per GPa can be many times that."}, "notes": ["The slopes leave out spin–orbit coupling, which can change them.", "The remaining notes are on the crystal's structure and ground state.", "r²SCAN+rVV10 puts Cu's and Ag's filled d levels too high, so such a compound's gap is typically 0.6 to 1.1 eV too narrow, and can close.", "With spin–orbit coupling a gap in r²SCAN+rVV10 is usually too narrow, so it needn't be nearer the real one than the gap without."], "structure": {"cell": {"a": 8.886, "b": 4.399, "c": 9.932, "beta": 104.15}, "sites": [["Ag", "2e", 0.0811, 0.25, 0.082], ["Sr", "2e", 0.1962, 0.25, 0.7511], ["Y", "2e", 0.6774, 0.25, 0.6661], ["Te", "2e", 0.0928, 0.25, 0.3694], ["Te", "2e", 0.5669, 0.25, 0.3434], ["Te", "2e", 0.7408, 0.25, 0.9816]], "relaxed_in": "r²SCAN+rVV10", "starting_structure": "a calculated one from the Alexandria database"}, "values": {"gap_slope_with_pressure_meV_per_GPa": -56.1, "gap_slope_with_log_volume_eV": 2.17, "least_direct_gap_slope_with_log_volume_eV": 1.31, "hydrostatic_bulk_modulus_GPa": 38.7}, "ground_state": {"method": "r²SCAN+rVV10", "program": "dft", "energy_above_hull_meV_per_atom": 0, "band_gap_eV": 0.87, "band_gap_with_spin_orbit_eV": 0.72, "magnetic_order": "none"}, "notes_on_the_results": {"notes": ["With 2% less and more volume (steps of 0.02 in ln V), and the shape and atoms relaxed, the pressure changes by +0.80 and −0.74 GPa, which is a bulk modulus of 38.7 GPa. Each 1% of volume changes a by 0.54%, b by 0.23% and c by 0.22%, and the angles too.", "The r²SCAN+rVV10 gap changes by −45 meV when squeezed and by +42 meV when stretched, so dE/d ln V is 2.17 eV and dE/dP is −56.1 meV per GPa.", "The least direct gap changes by −27 meV when squeezed and by +25 meV when stretched, so its dE/d ln V is 1.31 eV and its dE/dP is −33.9 meV per GPa."]}, "run_times": {"this_property": ["r²SCAN+rVV10 relaxation in a fixed cell, 9 runs (12 atoms, 100 k-points): from 13 s (1 step) to 25 s (5 steps) on 16 vCPUs (AMD EPYC), summing to 3.0 min.", "r²SCAN+rVV10 single point with band energies, 3 runs (12 atoms, 72 k-points, bands at 34 k-points): 8 to 12 s each on 16 vCPUs (AMD EPYC), summing to 29 s.", "Together these used 56 vCPU-minutes."]}}